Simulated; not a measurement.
{"material": "AlN with Lu on 8.33% of the cation sites, as a (0001) film at +3% biaxial strain", "wanted": "its permittivity, stiffness and piezoelectric constants", "series": ["AlN with 4 X on cation sites, in a cell of 48 formula units, as a film at +3% strain: the element X changes", "AlN with 4 Lu on cation sites, in a cell of 48 formula units, as a film: the strain changes", "AlN with n Lu on cation sites, in a cell of 48 formula units, as a film at +3% strain: the number n changes"], "method": "Plane-wave PAW DFT in our DFT code, at 0 K, in a neutral periodic cell of 48 formula units, Al44Lu4N48, with a smooth cutoff centred at 570 eV (510 in HSE06). Structures were searched with the learned potential PET-MAD, and relaxed on the forces of r²SCAN+rVV10. The cations are in one fixed quasi-random arrangement. The film is a bulk cell with no surfaces, whose plane is held at this strain from the same composition's stress-free wurtzite phase (positive is tensile). Its height is free. Values in r²SCAN, PBEsol and LDA are each relaxed again in that functional, on its own lattice. Gaps are between the last filled and the first empty level on four k-points that include Γ, after a search for lower electronic states, and HSE06's are on the r²SCAN+rVV10 structures. Optical permittivities and Born charges are by perturbation theory, on k-points that our DFT code refines. The ions' harmonic response, the stiffness and the Berry phases are by finite differences on the k-point (¼, ¼, ¼).", "definitions": "Permittivities are relative and at fixed strain, stiffnesses are at fixed field, and piezoelectric constants are the proper ones. All are those of one domain, with no part from moving walls, hopping defects or a change of phase. Axis 3 is c, from a cation to the anion that it bonds along c, and the tensors are averaged about it. d33f = e33/C33 and e31f = e31 − e33·C13/C33 are a clamped film's, kt² = e33²/(e33² + ε₀·ε33·C33), and the sound speed is the longitudinal one at open circuit. Stiffnesses are the slopes of the stress in the strained state, and C13 is that of σ3. The effective polar frequency is that at which one vibration with all the Born charges' strength would give the ions' part of the permittivity. The shifts are means along axis 3, for a field or a strain along it, and linearity is tested only there. Coordinations are Hoppe's effective ones.", "known_errors": ["Mean errors of r²SCAN+rVV10 against measurements at room temperature, with marks that were set beforehand: undoped wurtzites' stiffness, 5% on 15 values (mark 10%); undoped wurtzites' piezoelectric constants, 17% on 6 values (mark 20%); undoped wurtzites' static permittivity, 8% on 5 values (mark 15%); AlScN's stiffness, 5% on 14 values (mark 10%) and 8% on 6 changes with doping (mark 50%); AlScN's piezoelectric constants e, 10% on 11 values (mark 20%) and 22% on 2 changes with doping (mark 50%); AlScN's piezoelectric constants d, 13% on 7 values (mark 30%); d33 in wurtzite alloys other than AlScN, 57% on 4 values (mark 30%), which misses; their gain in d33, 37% on 6 changes with doping (mark 50%); AlN alloys' coupling, 36% on 7 values (mark 30%) and 65% on 2 changes with doping (mark 50%), which misses; AlN alloys' sound speed, 6% on 5 values (mark 7%) and 20% on 3 changes with doping (mark 50%); AlN alloys' static permittivity, 19% on 8 values (mark 20%); wurtzites' optical permittivity, 12% on 11 values (mark 10%) and 37% on 5 changes with doping (mark 50%), which misses.", "For AlN and its alloys alone, the sizes were off by these amounts: static permittivity −35 to +15% (9 values); constants e −13 to +24% (14 values); constants d −22 to +28% (9 values); coupling −4 to +94% (7 values); stiffness −16 to +14% (19 values); optical permittivity −6 to −3% (3 values).", "Most alloys' measured values are films' or resonators', and laboratories differ by up to about half, so that error may not all be the method's. Strained films, GaN's piezoelectric constants and hosts other than AlN, GaN and ZnO weren't checked against measurements.", "Against denser k-meshes, in three alloys, the semilocal permittivities, stiffnesses and e33 moved by 0.2% at most, and the shears' e by under 2%.", "In 8 polar cells VASP, along our DFT code's patterns of shifts, differed on average by 12.6% in the ions' part of ε33, 1.2% in e33 and 0.3% in C33.", "In 12 nitride alloys, the standard deviation between two or three quasi-random arrangements was 0 to 8% in e33, 1 to 12% in d33f and 0 to 5% in ε33."], "phases": {"wurtzite": {"static_permittivity_33": {"r²SCAN+rVV10": 10.84, "r²SCAN": 10.83, "PBEsol": 11.74, "LDA": 11.46}, "static_permittivity_11": {"r²SCAN+rVV10": 8.76, "r²SCAN": 8.81, "PBEsol": 9.28, "LDA": 9.04}, "optical_permittivity_33": {"r²SCAN+rVV10": 4.65, "r²SCAN": 4.63, "PBEsol": 5.1, "LDA": 4.99}, "optical_permittivity_11": {"r²SCAN+rVV10": 4.49, "r²SCAN": 4.48, "PBEsol": 4.88, "LDA": 4.79}, "e33_C_per_m2": {"r²SCAN+rVV10": 2.39, "r²SCAN": 2.33, "PBEsol": 2.55, "LDA": 2.63}, "e31_C_per_m2": {"r²SCAN+rVV10": -0.5, "r²SCAN": -0.47, "PBEsol": -0.56, "LDA": -0.59}, "e15_C_per_m2": {"r²SCAN+rVV10": -0.11, "r²SCAN": -0.09, "PBEsol": -0.13, "LDA": -0.15}, "d33f_pm_per_V": {"r²SCAN+rVV10": 9.4, "r²SCAN": 9.09, "PBEsol": 11.26, "LDA": 11.17}, "e31f_C_per_m2": {"r²SCAN+rVV10": -1.55, "r²SCAN": -1.46, "PBEsol": -1.81, "LDA": -1.9}, "thickness_coupling_kt2_percent": {"r²SCAN+rVV10": 19.0, "r²SCAN": 18.1, "PBEsol": 21.6, "LDA": 22.4}, "C33_GPa": {"r²SCAN+rVV10": 254, "r²SCAN": 256, "PBEsol": 226, "LDA": 235}, "C11_GPa": {"r²SCAN+rVV10": 322, "r²SCAN": 320, "PBEsol": 301, "LDA": 317}, "C12_GPa": {"r²SCAN+rVV10": 106, "r²SCAN": 102, "PBEsol": 104, "LDA": 111}, "C13_GPa": {"r²SCAN+rVV10": 111, "r²SCAN": 109, "PBEsol": 111, "LDA": 117}, "C44_GPa": {"r²SCAN+rVV10": 125, "r²SCAN": 125, "PBEsol": 116, "LDA": 121}, "sound_speed_along_c_km_per_s": {"r²SCAN+rVV10": 8.91, "r²SCAN": 8.91, "PBEsol": 8.56, "LDA": 8.68}, "gap_eV": {"r²SCAN+rVV10": 3.92, "r²SCAN": 3.94, "PBEsol": 3.22, "LDA": 3.49, "HSE06": 4.65}, "lattice_constants_A": {"r²SCAN+rVV10": [3.251, 4.895], "r²SCAN": [3.255, 4.906], "PBEsol": [3.26, 4.89], "LDA": [3.234, 4.849]}, "what_explains_them_in_r²SCAN+rVV10": {"c_over_a": 1.506, "mean_u": 0.3946, "least_and_most_buckling_of_a_column_A": [0.37, 0.56], "volume_per_cation_site_A3": 22.4, "density_g_per_cm3": 3.952, "by_element": {"Al": {"coordination": 4.0, "bond_A": 1.923, "bader_charge_e": 2.49, "born_charge_11_33_e": [2.57, 2.76], "shift_against_N_pm_per_MV_per_cm": 0.26, "shift_against_N_pm_per_percent_of_strain": 1.22}, "Lu": {"coordination": 4.2, "bond_A": 2.177, "bader_charge_e": 1.96, "born_charge_11_33_e": [2.79, 3.26], "shift_against_N_pm_per_MV_per_cm": 0.41, "shift_against_N_pm_per_percent_of_strain": 2.37}, "N": {"coordination": 3.9, "bond_A": 1.932, "bader_charge_e": -2.45, "born_charge_11_33_e": [-2.59, -2.8]}}, "mean_stress_in_the_plane_GPa": 11.3, "effective_polar_frequency_11_33_per_cm": [603, 541], "ions'_part_of_the_permittivity_33": {"linear": 6.19, "between fields of ±1 MV/cm": 6.18}, "with_the_ions_clamped": {"e33_C_per_m2": -0.28, "C33_GPa": 392}, "ions'_part_of_e33_C_per_m2": {"linear": 2.67, "between strains of ±0.5%": 2.67}}}}, "changes": {"from": "AlN with Lu on 8.33% of the cation sites, as a (0001) film at 0% biaxial strain", "the wurtzite phase's static permittivity along c": {"r²SCAN+rVV10": 0.91, "r²SCAN": 0.88, "PBEsol": 1.14, "LDA": 1.13, "methods_agree_on_the_sign": "yes"}, "the wurtzite phase's e33, in C/m²": {"r²SCAN+rVV10": 0.68, "r²SCAN": 0.68, "PBEsol": 0.77, "LDA": 0.78, "methods_agree_on_the_sign": "yes"}, "the wurtzite phase's d33 with its plane clamped, in pm/V": {"r²SCAN+rVV10": 4.23, "r²SCAN": 4.08, "PBEsol": 5.38, "LDA": 5.33, "methods_agree_on_the_sign": "yes"}, "the wurtzite phase's thickness coupling kt², in %": {"r²SCAN+rVV10": 9.9, "r²SCAN": 9.5, "PBEsol": 11.6, "LDA": 11.8, "methods_agree_on_the_sign": "yes"}, "the wurtzite phase's C33, in GPa": {"r²SCAN+rVV10": -76, "r²SCAN": -74, "PBEsol": -77, "LDA": -82, "methods_agree_on_the_sign": "yes"}}, "r²SCAN+rVV10_structure_of_the_wurtzite_phase": {"cell_A": [[9.753, 0.0, 0.0], [0.0, 11.262, 0.0], [0.0, 0.0, 9.79]], "fractional_positions": {"Al": "0.9990 0.0024 0.0002; 0.1649 0.2501 0.9991; 0.0008 0.1662 0.2516; 0.1560 0.4137 0.2467; 0.9941 0.9993 0.5022; 0.1605 0.2521 0.5017; 0.9997 0.1671 0.7502; 0.1625 0.4191 0.7545; 0.9984 0.5008 0.0003; 0.1643 0.7495 0.0003; 0.0030 0.6675 0.2517; 0.1574 0.9152 0.2462; 0.9936 0.4978 0.5021; 0.1592 0.7541 0.5022; 0.0004 0.6660 0.7501; 0.1636 0.9170 0.7563; 0.3322 0.0004 0.0044; 0.5007 0.2468 0.0045; 0.3300 0.1730 0.2476; 0.5081 0.4072 0.2512; 0.5060 0.2437 0.4977; 0.3316 0.1612 0.7545; 0.3320 0.5010 0.0092; 0.4946 0.7535 0.9949; 0.3288 0.6801 0.2486; 0.5037 0.9190 0.2469; 0.5059 0.7536 0.5064; 0.3271 0.6704 0.7527; 0.5005 0.9179 0.7547; 0.6688 0.0002 0.0000; 0.8346 0.2485 0.0008; 0.6702 0.1633 0.2502; 0.8360 0.4102 0.2513; 0.6740 0.9972 0.5014; 0.8335 0.2483 0.5006; 0.6687 0.1601 0.7508; 0.8389 0.4159 0.7522; 0.6692 0.4933 0.0008; 0.8411 0.7541 0.9981; 0.8386 0.9204 0.2509; 0.6786 0.5001 0.5038; 0.8349 0.7508 0.5048; 0.6724 0.6698 0.7544; 0.8356 0.9174 0.7517", "Lu": "0.3317 0.9992 0.4859; 0.4993 0.4141 0.7404; 0.3283 0.5039 0.4762; 0.6672 0.6676 0.2369", "N": "0.9994 0.0047 0.1934; 0.1634 0.2504 0.1922; 0.9987 0.1638 0.4476; 0.1410 0.4082 0.4381; 0.0001 0.0014 0.6979; 0.1671 0.2509 0.6988; 0.9999 0.1672 0.9444; 0.1662 0.4176 0.9513; 0.9958 0.5017 0.1939; 0.1630 0.7502 0.1931; 0.9983 0.6634 0.4482; 0.1418 0.9100 0.4384; 0.9997 0.4995 0.6977; 0.1629 0.7539 0.6980; 0.0009 0.6656 0.9438; 0.1651 0.9169 0.9518; 0.3305 0.0026 0.2062; 0.5017 0.2440 0.1979; 0.3306 0.1885 0.4395; 0.5228 0.4080 0.4522; 0.3300 0.9961 0.7090; 0.5000 0.2259 0.6909; 0.3325 0.1666 0.9504; 0.4970 0.4150 0.9621; 0.3332 0.5015 0.2122; 0.4819 0.7621 0.1853; 0.3329 0.6949 0.4420; 0.5231 0.9099 0.4400; 0.3137 0.5105 0.6980; 0.5003 0.7504 0.7037; 0.3305 0.6664 0.9481; 0.5003 0.9201 0.9485; 0.6703 0.9994 0.1935; 0.8361 0.2462 0.1961; 0.6712 0.1614 0.4447; 0.8346 0.4134 0.4460; 0.6695 0.9959 0.6974; 0.8324 0.2492 0.6962; 0.6676 0.1664 0.9465; 0.8356 0.4138 0.9459; 0.6707 0.4796 0.1924; 0.8543 0.7614 0.1906; 0.6689 0.6657 0.4594; 0.8345 0.9152 0.4467; 0.6872 0.5089 0.6979; 0.8368 0.7530 0.7003; 0.6683 0.6668 0.9563; 0.8347 0.9188 0.9449"}}, "run_times": ["one phase's search with PET-MAD, and its r²SCAN+rVV10 relaxations in our DFT code (96 atoms): 211 s on 4 vCPUs (AMD EPYC).", "one phase's search with PET-MAD, and its r²SCAN+rVV10 relaxations in our DFT code (96 atoms): 113 s on 8 vCPUs (AMD EPYC).", "one phase's r²SCAN+rVV10 relaxations in our DFT code as a clamped film, with starts and steps from PET-MAD (96 atoms): 117 s on 8 vCPUs (AMD EPYC).", "r²SCAN+rVV10 relaxations and responses to fields and strains, for 1 phase, in our DFT code (96 atoms): 1,003 s on 16 vCPUs (Intel Xeon 6975P-C).", "the phases relaxed again in r²SCAN, in our DFT code, with steps from PET-MAD (96 atoms): 191 s on 8 vCPUs (Intel Xeon).", "r²SCAN relaxations and responses to fields and strains, for 1 phase, in our DFT code (96 atoms): 397 s on 16 vCPUs (AMD EPYC 9R45).", "the phases relaxed again in PBEsol, in our DFT code, with steps from PET-MAD (96 atoms): 56 s on 8 vCPUs (Intel Xeon).", "PBEsol relaxations and responses to fields and strains, for 1 phase, in our DFT code (96 atoms): 549 s on 16 vCPUs (Intel Xeon 6975P-C).", "the phases relaxed again in LDA, in our DFT code, with steps from PET-MAD (96 atoms): 132 s on 8 vCPUs (Intel Xeon).", "LDA relaxations and responses to fields and strains, for 1 phase, in our DFT code (96 atoms): 683 s on 16 vCPUs (Intel Xeon 6975P-C).", "HSE06 single points in our DFT code, with a search for lower electronic states (96 atoms): 210 s on 16 vCPUs (AMD EPYC)."]}